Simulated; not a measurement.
{"formula": "KAgO", "space_group": "I4/mmm", "property": "point defect", "of": {"defect": "Ni on Ag's site"}, "method": {"name": "HSE06 supercell at one k-point, with the atoms held where r²SCAN left them after a search in PBEsol, and corrected for its size", "program": "VASP 6.6.1, with our DFT code for the band gap and the permittivities, and pydefect 0.10.1 for the correction", "known_error": "Twelve levels of V to Ni in five semiconductors, none an oxide or halide, lay 0.2 eV too near the valence band on average and up to 0.75."}, "notes": ["Charges from +3 to −1 were calculated, in a supercell of 48 atoms whose images lie 10.9 Å apart. There, at one mean-value k-point, away from Γ, VASP relaxed 21 defect structures with PBEsol, and then, with r²SCAN, the best at each charge that the defect held. A relaxation stops, often at its first step in the second functional, once it is predicted to gain under 4 meV more in the first or 8 meV in the second, and that gain is counted. One that runs out of steps may have up to 50 meV left. The size correction (after Kumagai and Oba) uses a static permittivity of 5.0 to 6.3 by axis.", "Where Ni has a partly filled d or f shell, its levels are less sure, since its structures and spins come from semilocal functionals, and a hybrid too can misplace such a shell.", "Only the nearest neighbours are listed, so longer bonds may be left out.", "The remaining notes are on the crystal's structure and ground state.", "r²SCAN puts Cu's and Ag's filled d levels too high, so such a compound's gap is typically 0.8 to 1.5 eV too narrow, and can close."], "caution": "Some of these results are doubtful; see the notes after them.", "structure": {"cell": {"a": 9.837, "c": 5.447}, "sites": [["K", "8i", 0.3213, 0, 0], ["Ag", "8h", 0.3513, 0.3513, 0], ["O", "8j", 0.2049, 0.5, 0]], "relaxed_in": "r²SCAN", "starting_structure": "a measured one from the Crystallography Open Database"}, "values": {"host_band_gap_eV": 2.94, "stable_charges": [1, 0], "transition_levels": [{"charges": "+1/0", "above_valence_band_eV": 1.08, "below_conduction_band_eV": 1.86}]}, "ground_state": {"method": "r²SCAN", "program": "our DFT code", "energy_above_hull_meV_per_atom": 0, "magnetic_order": "none"}, "notes_on_the_results": {"notes": ["VASP then ran HSE06 on three of the defect's structures and on the perfect cell, with the atoms held. Those are the states that were stable in r²SCAN or might become so, with any other spin that lay lowest in PBEsol but that neither of the two could hold, and the hybrid hasn't tested any other charge. The valence-band top is the perfect cell's highest level, moved by r²SCAN's step from its k-point to the true top, and the gap of 2.9 eV is HSE06's by our DFT code.", "As the Fermi level rises through the gap, the defect's charge goes from +1 to 0. (+1/0) lies 1.08 eV above the valence-band top and 1.86 eV below the conduction-band bottom. No negative state was found to be stable in the gap.", "Counting from the valence-band top, the study from r²SCAN's energies, in the same gap, has (+1/0) at 1.05 eV.", "At a charge of +1, with two unpaired electrons and 75% of the atoms' spin on one Ni, it has 2 O at 1.73 Å, where Ag had 2 O at 2.05 Å. At a charge of 0, with one unpaired electron and 86% of the atoms' spin on one Ni, it has 2 O at 1.77 Å, where Ag had 2 O at 2.05 Å.", "HSE06 often makes so wide a gap too narrow, by a few tenths of an eV or, in the widest, by over 2 eV, so levels may lie further from one edge or both than is given, and one just inside the true gap may be missed."]}, "run_times": {"this_property": ["Our DFT code, r²SCAN single point (12 atoms, 45 k-points): 5 s on 4 vCPUs (Intel Xeon).", "Our DFT code, HSE06 single point with band energies (12 atoms, 45 k-points, bands at 2 k-points): 47 s on 16 vCPUs (Intel Xeon).", "Our DFT code, r²SCAN single point with band energies (12 atoms, 81 k-points, bands at 4 k-points): 7 s on 4 vCPUs (Intel Xeon).", "Our DFT code, r²SCAN DFPT Γ-point phonons, permittivity and Born charges with their ground state (12 atoms, 81 k-points, further k-points of its own for the field's response): 36 s on 16 vCPUs (AMD EPYC).", "pydefect, finite-size charge corrections, 22 runs: 2 to 3 s each on 4 vCPUs, summing to 48 s.", "Its runs, timed or not, include those on the perfect crystal, and the semilocal search for the defect's structures."]}}